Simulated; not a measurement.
{"material": "amorphous SiO₂/largely crystalline HfO₂ with an oxide layer of 50% Ba and 50% Ta", "family": "dipole layers between amorphous silica and largely crystalline hafnia", "design": {"dopant": "Ta", "codopant": "Ba", "share": 50}, "added_cations_1e14_per_cm2": {"Ba": 3.63, "Ta": 3.63}, "method": "Learned potentials made this structure. NEP89 quenched the two films, and PET-MAD relaxed them, and then, with every mass set to 25 u, melted the middle of the stack at 5000 K, held it at 3200 K for 4.5 ps, cooled it to 1400 K in 9 ps and then to 100 K, and relaxed it. r²SCAN at 500 eV (PAW, Γ point, dipole correction) then relaxed it for up to 12 steps, towards 0.12 eV/Å. Atoms tagged 0 stayed where the potentials put them, and those tagged 2 moved as one body. The undoped stacks' and crystalline oxides' values were calculated beforehand in the DFT code, with the same PAW files. A threshold shift is the vacuum step of a blank, which is the same stack with a layer of HfO₂, less this stack's.", "check_against_measurements": "This method missed its check: for six elements, differences between mean shifts were 0.32 V off, where 0.25 was allowed and predicting no change gives 0.44. That supports a large change's direction, and not its size. The other quantities are unchecked. No measured shift was compared for Ba.", "limits": "There is no silicon channel, gate metal or fixed charge, and the layer was put at the interface by hand. The potentials have no explicit long-range electrostatics. PET-MAD's energies favour large dipoles more than r²SCAN's do, so it probably exaggerates differences between layers. The slab's free faces can set its gap. The melt's height is fixed by an assumed volume for each oxide, which the added thickness mostly repeats.", "note": "This is one small glass. Its step scatters from glass to glass by 0.6 to 1.2 V, depending on the layer, so only the mean of many is a prediction. A state's shares are as the DFT code divides it among the atoms, and another division would give other shares.", "zero_of_the_shifts": "The blank only adds HfO₂ to HfO₂, which should shift nothing, yet its vacuum step lies 0.26 ± 0.05 V from that of the stack with no layer, for an unknown cause. So the zero of these shifts is unsure by about that much, and those from the blank were mostly more negative than the measured ones.", "threshold_shift_of_all_cells_V": {"mean": -0.731, "standard_error": 0.082, "cells": 128, "mean_from_the_stack_with_no_layer": -0.466}, "r2SCAN": {"vacuum_step_hafnia_less_silica_eV": 0.603, "slab_gap_eV": 3.664, "highest_filled_state_shares": {"Si": 0.01, "O": 0.96, "Hf": 0.02, "Ba": 0.0, "Ta": 0.01}, "lowest_empty_state_shares": {"Si": 0.22, "O": 0.75, "Hf": 0.0, "Ba": 0.03, "Ta": 0.0}, "threshold_shift_V": -2.536, "largest_force_left_eV_per_angstrom": 0.335, "dopants": {"Ba": {"effective_coordination_number": 5.15, "oxygen_bond_angstrom": 2.715, "share_of_its_oxygens_on_Si": 0.59, "share_of_its_oxygens_on_Hf": 0.23}, "Ta": {"effective_coordination_number": 4.74, "oxygen_bond_angstrom": 1.932, "share_of_its_oxygens_on_Si": 0.06, "share_of_its_oxygens_on_Hf": 0.65}}, "Si_O_Si_bridges": 44, "oxygens_on_one_Si": 8, "O_O_bonds": 0}, "structure_from_the_learned_potentials": {"cell_angstrom": [10.5, 10.5, 30.0], "elements": "Si O O O O Si Si O O O Si O Si O O Si Si O Si Si O O O O O O O Si O O Si O O O O O O O Si O Si Si O O Si O Si O O O O Si O O O O Si O O O Si O O Si O O Si O O Si Si Si O Hf Hf O O O O O O O O Hf O Hf O O O O O Hf O Hf O Hf O O O O O Hf Hf O O Hf Hf O O O O O Hf Hf O O O O Hf Hf O O O O Hf Hf O O O O Hf Hf O O Hf Hf O Hf Hf O O O Hf O O Ba O O O O O O Ta O O O Ba Ta Ta Ba O O Ba O O Ta", "tags": "0000010110110111001010101011001011000011011001010110110111100001101001002212221211111122212121211221211122121112221111221221121112222221122122111111111111111111111111", "positions_angstrom": [[2.89, 8.423, 5.899], [7.888, 6.806, 6.247], [8.286, 2.009, 7.225], [9.665, 8.575, 5.751], [4.387, 8.602, 5.323], [8.889, 1.947, 12.539], [6.776, 9.222, 8.78], [4.134, 3.381, 9.969], [0.679, 4.485, 13.148], [8.072, 8.752, 7.916], [7.589, 7.725, 16.49], [9.817, 3.565, 9.819], [1.938, 3.24, 6.966], [4.103, 7.822, 11.475], [8.121, 5.903, 13.176], [9.203, 5.072, 9.963], [1.843, 8.073, 8.44], [3.144, 2.26, 6.486], [7.956, 7.51, 13.339], [1.388, 6.0, 6.44], [6.102, 1.999, 10.638], [4.971, 0.527, 5.733], [7.525, 3.829, 18.507], [1.742, 9.541, 5.541], [7.774, 5.213, 10.68], [8.966, 5.626, 8.435], [10.328, 5.881, 10.843], [7.414, 4.76, 12.248], [0.643, 9.047, 7.898], [0.4, 2.81, 6.661], [0.065, 2.168, 10.104], [2.182, 4.626, 6.203], [5.922, 4.426, 12.578], [8.359, 3.418, 12.332], [7.006, 9.18, 5.488], [5.868, 2.868, 6.178], [1.496, 6.551, 7.972], [10.315, 5.756, 6.143], [2.509, 8.115, 11.572], [6.248, 8.164, 9.896], [8.16, 8.385, 6.322], [6.69, 0.579, 11.099], [7.387, 10.431, 9.732], [10.125, 0.452, 6.271], [8.85, 5.644, 6.812], [1.621, 2.26, 10.608], [0.329, 9.528, 6.361], [1.937, 8.101, 9.997], [4.987, 1.571, 8.237], [7.653, 0.849, 12.367], [1.724, 6.892, 12.32], [9.874, 1.693, 7.243], [2.019, 9.516, 12.057], [5.515, 10.062, 11.528], [2.157, 7.042, 5.463], [6.534, 7.855, 12.553], [5.591, 8.416, 11.406], [2.21, 4.773, 10.967], [9.128, 8.39, 12.7], [5.635, 9.435, 7.653], [4.702, 1.822, 6.644], [6.578, 3.609, 8.539], [3.113, 8.473, 7.516], [1.046, 5.449, 11.94], [9.776, 1.894, 13.847], [1.97, 3.516, 8.55], [2.526, 3.515, 10.048], [10.328, 1.296, 8.727], [8.047, 4.34, 6.347], [5.46, 2.697, 9.334], [7.188, 3.207, 7.069], [5.518, 9.542, 6.04], [3.488, 2.179, 22.849], [10.487, 0.709, 24.242], [0.353, 3.33, 14.995], [6.983, 2.179, 22.854], [5.232, 4.666, 24.619], [5.238, 7.108, 24.67], [5.255, 0.856, 20.256], [5.239, 9.916, 24.615], [8.826, 8.616, 20.991], [10.371, 5.231, 15.746], [9.005, 5.818, 19.884], [3.605, 10.222, 20.495], [2.921, 4.08, 18.7], [10.455, 4.641, 20.591], [10.484, 4.707, 22.662], [10.482, 7.43, 22.857], [10.492, 9.958, 22.658], [1.617, 10.471, 16.335], [1.74, 9.913, 24.613], [3.396, 4.791, 20.572], [3.485, 4.708, 22.663], [8.483, 7.678, 19.256], [10.485, 2.182, 22.856], [5.236, 7.622, 18.719], [1.786, 8.795, 21.017], [3.486, 7.428, 22.859], [8.733, 4.666, 24.618], [6.858, 9.01, 19.113], [6.99, 7.426, 22.851], [1.558, 2.304, 18.919], [9.178, 4.638, 17.535], [1.743, 3.432, 20.929], [1.74, 1.855, 24.665], [3.488, 0.709, 24.24], [1.946, 7.505, 19.41], [8.731, 7.111, 24.677], [4.4, 0.874, 15.347], [8.674, 0.608, 20.376], [4.241, 3.284, 16.202], [3.492, 9.953, 22.658], [6.986, 5.96, 24.246], [8.734, 3.296, 23.144], [5.183, 8.875, 21.081], [2.474, 5.373, 15.581], [1.495, 5.982, 20.607], [6.683, 6.568, 19.742], [6.984, 0.711, 24.245], [8.735, 8.546, 23.142], [5.24, 3.957, 20.854], [1.733, 4.663, 24.618], [8.739, 9.919, 24.61], [3.547, 8.941, 18.956], [7.125, 4.628, 20.283], [1.735, 8.544, 23.142], [3.828, 6.579, 19.918], [3.159, 1.379, 18.121], [1.416, 2.865, 16.798], [5.233, 1.86, 24.672], [5.234, 3.299, 23.144], [5.238, 8.544, 23.143], [1.729, 7.105, 24.671], [6.986, 9.956, 22.661], [10.481, 5.959, 24.247], [6.854, 10.267, 20.634], [1.766, 0.819, 20.446], [1.736, 3.297, 23.142], [3.482, 5.958, 24.249], [9.1, 3.169, 16.208], [8.733, 1.859, 24.671], [6.987, 4.704, 22.663], [10.476, 10.213, 20.47], [8.714, 3.592, 21.105], [0.113, 8.718, 18.998], [4.334, 2.716, 13.395], [0.269, 6.243, 18.068], [8.063, 6.326, 17.196], [2.0, 2.112, 14.511], [0.503, 8.248, 15.939], [5.055, 5.751, 17.62], [0.143, 0.739, 18.516], [10.439, 9.87, 17.154], [2.645, 6.867, 17.548], [7.834, 7.857, 14.909], [8.68, 8.669, 17.358], [0.571, 10.108, 13.928], [2.896, 1.459, 16.202], [3.617, 4.804, 17.054], [9.836, 8.993, 10.515], [10.44, 3.62, 18.877], [9.808, 1.346, 11.271], [7.186, 1.623, 16.995], [9.329, 0.264, 16.075], [6.076, 8.068, 16.891], [1.097, 6.542, 16.409]]}, "structure_after_r2SCAN": {"cell_angstrom": [10.5, 10.5, 30.0], "elements": "Si O O O O Si Si O O O Si O Si O O Si Si O Si Si O O O O O O O Si O O Si O O O O O O O Si O Si Si O O Si O Si O O O O Si O O O O Si O O O Si O O Si O O Si O O Si Si Si O Hf Hf O O O O O O O O Hf O Hf O O O O O Hf O Hf O Hf O O O O O Hf Hf O O Hf Hf O O O O O Hf Hf O O O O Hf Hf O O O O Hf Hf O O O O Hf Hf O O Hf Hf O Hf Hf O O O Hf O O Ba O O O O O O Ta O O O Ba Ta Ta Ba O O Ba O O Ta", "tags": "0000010110110111001010101011001011000011011001010110110111100001101001002212221211111122212121211221211122121112221111221221121112222221122122111111111111111111111111", "positions_angstrom": [[2.89, 8.423, 5.899], [7.888, 6.806, 6.247], [8.286, 2.009, 7.225], [9.665, 8.575, 5.751], [4.387, 8.602, 5.323], [8.802, 2.008, 12.547], [6.776, 9.222, 8.78], [4.131, 3.405, 9.928], [0.721, 4.496, 13.099], [8.072, 8.752, 7.916], [7.434, 7.955, 16.471], [9.786, 3.585, 9.796], [1.938, 3.24, 6.966], [4.084, 7.842, 11.534], [8.089, 5.94, 13.212], [9.182, 5.096, 9.959], [1.843, 8.073, 8.44], [3.144, 2.26, 6.486], [7.935, 7.561, 13.35], [1.388, 6.0, 6.44], [6.121, 2.021, 10.617], [4.971, 0.527, 5.733], [7.328, 4.101, 18.543], [1.742, 9.541, 5.541], [7.773, 5.292, 10.683], [8.966, 5.626, 8.435], [10.332, 5.907, 10.798], [7.34, 4.854, 12.239], [0.643, 9.047, 7.898], [0.4, 2.81, 6.661], [0.026, 2.193, 10.103], [2.182, 4.626, 6.203], [5.801, 4.675, 12.48], [8.201, 3.45, 12.315], [7.006, 9.18, 5.488], [5.868, 2.868, 6.178], [1.496, 6.551, 7.972], [10.315, 5.756, 6.143], [2.489, 8.12, 11.568], [6.184, 8.162, 9.858], [8.16, 8.385, 6.322], [6.649, 0.597, 11.112], [7.36, 10.43, 9.741], [10.125, 0.452, 6.271], [8.85, 5.644, 6.812], [1.586, 2.262, 10.593], [0.329, 9.528, 6.361], [1.968, 8.088, 9.988], [4.987, 1.571, 8.237], [7.631, 0.848, 12.366], [1.759, 6.858, 12.302], [9.874, 1.693, 7.243], [1.906, 9.493, 12.035], [5.477, 10.069, 11.493], [2.157, 7.042, 5.463], [6.557, 7.873, 12.482], [5.572, 8.434, 11.38], [2.212, 4.767, 10.948], [9.15, 8.392, 12.723], [5.635, 9.435, 7.653], [4.702, 1.822, 6.644], [6.578, 3.609, 8.539], [3.113, 8.473, 7.516], [1.009, 5.464, 11.888], [9.704, 1.998, 13.838], [1.97, 3.516, 8.55], [2.528, 3.492, 10.044], [10.328, 1.296, 8.727], [8.047, 4.34, 6.347], [5.459, 2.703, 9.338], [7.188, 3.207, 7.069], [5.518, 9.542, 6.04], [3.318, 2.536, 22.844], [10.317, 1.066, 24.237], [0.16, 3.412, 15.13], [6.813, 2.536, 22.848], [5.062, 5.024, 24.613], [5.068, 7.465, 24.664], [5.112, 1.206, 20.253], [5.069, 10.273, 24.61], [8.688, 8.94, 20.968], [10.253, 5.376, 15.58], [8.836, 6.137, 19.856], [3.442, 10.616, 20.477], [2.747, 4.382, 18.73], [10.276, 4.973, 20.588], [10.314, 5.064, 22.656], [10.312, 7.787, 22.851], [10.322, 10.315, 22.652], [1.587, 10.691, 16.435], [1.57, 10.27, 24.608], [3.224, 5.134, 20.582], [3.315, 5.065, 22.658], [8.354, 7.998, 19.237], [10.315, 2.539, 22.85], [5.132, 8.036, 18.792], [1.633, 9.142, 21.02], [3.315, 7.785, 22.854], [8.563, 5.024, 24.612], [6.762, 9.4, 19.083], [6.82, 7.783, 22.845], [1.35, 2.607, 18.969], [8.934, 4.857, 17.542], [1.564, 3.776, 20.931], [1.569, 2.212, 24.66], [3.318, 1.066, 24.235], [1.85, 7.875, 19.458], [8.561, 7.468, 24.671], [4.516, 1.056, 15.826], [8.524, 0.95, 20.404], [3.963, 3.629, 16.295], [3.321, 10.31, 22.653], [6.816, 6.317, 24.24], [8.564, 3.654, 23.139], [5.027, 9.215, 21.023], [2.414, 5.731, 15.523], [1.331, 6.32, 20.558], [6.55, 6.929, 19.747], [6.814, 1.068, 24.239], [8.565, 8.904, 23.136], [5.068, 4.309, 20.853], [1.563, 5.02, 24.612], [8.569, 10.276, 24.604], [3.383, 9.288, 18.946], [6.956, 4.967, 20.299], [1.565, 8.901, 23.136], [3.696, 6.923, 19.918], [2.99, 1.687, 18.258], [1.181, 3.084, 16.858], [5.063, 2.217, 24.666], [5.064, 3.656, 23.138], [5.068, 8.902, 23.137], [1.559, 7.462, 24.666], [6.816, 10.313, 22.655], [10.311, 6.316, 24.242], [6.709, 10.62, 20.636], [1.573, 1.149, 20.497], [1.566, 3.654, 23.136], [3.312, 6.315, 24.244], [8.9, 3.357, 16.227], [8.563, 2.216, 24.666], [6.816, 5.061, 22.657], [10.295, 10.515, 20.478], [8.539, 3.945, 21.102], [-0.02, 8.972, 18.982], [3.667, 4.229, 13.706], [-0.054, 6.43, 17.921], [7.842, 6.53, 17.137], [1.984, 2.278, 14.611], [0.395, 8.479, 15.882], [4.913, 6.111, 17.651], [-0.006, 0.984, 18.531], [10.376, 10.118, 17.152], [2.362, 7.032, 17.591], [7.664, 7.998, 14.874], [8.562, 8.893, 17.296], [0.725, 10.386, 13.996], [2.917, 1.739, 16.319], [3.438, 5.224, 17.162], [9.885, 9.11, 10.621], [10.233, 3.905, 18.9], [9.756, 1.418, 11.285], [6.956, 1.728, 16.962], [9.308, 0.531, 16.056], [5.952, 8.383, 16.914], [0.859, 6.732, 16.334]]}, "run_times": ["melt and quench of 2 cells with the learned potential PET-MAD, 64 runs (166 atoms): 1,967 to 9,373 s each on 4 vCPUs (AMD EPYC, Intel Xeon).", "r²SCAN relaxation, 128 runs (166 atoms): 128 to 1,095 s each on 16 vCPUs (AMD EPYC, Intel Xeon).", "HSE06 single point, 4 runs (166 atoms): 546 to 1,048 s each on 16 vCPUs (AMD EPYC, Intel Xeon)."]}